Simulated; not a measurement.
{"formula": "ScInWO6", "space_group": "P-31c", "property": "Bader charges", "method": {"name": "r²SCAN, with Bader's analysis of the density", "program": "our DFT code", "known_error": "In our tests on over 100 crystals, our DFT code's and VASP's mean charges of an element differed by 0.01 e in the median, and by about 0.3 e at most, in perchlorates, where our DFT code's match a calculation with all the electrons."}, "notes": ["A Bader charge is not an oxidation state: in a salt it's usually smaller, and in an alloy it also counts how the atoms share the space.", "Our own script averages the atoms' charges, and gives any maximum of the density on a bond between two like atoms of a non-metal or metalloid to those atoms.", "The values leave out spin–orbit coupling.", "The remaining notes are on the crystal's structure and ground state.", "In a wide-gap oxide of Ti, V, Nb, Ta, Mo or W, the gap in r²SCAN is typically 0 to 15% below the measured edge of absorption, by our tests."], "values": {"mean_charges_e": {"Sc": 2.1, "In": 2.07, "W": 3.14, "O": -1.22}, "mean_basin_volumes_Å3": {"Sc": 8.3, "In": 11.9, "W": 8.5, "O": 13.1}}, "structure": {"cell": {"a": 5.224, "c": 9.086}, "sites": [["Sc", "2c", "1/3", "2/3", 0.25], ["In", "2b", 0, 0, 0], ["W", "2d", "2/3", "1/3", 0.25], ["O", "12i", 0.0254, 0.3614, 0.6338]], "relaxed_in": "r²SCAN", "starting_structure": "a calculated one from the Alexandria database"}, "ground_state": {"method": "r²SCAN", "program": "our DFT code", "energy_above_hull_meV_per_atom": 34, "magnetic_order": "none"}, "run_times": {"this_property": ["Our DFT code, r²SCAN single point with Bader charges (18 atoms, 196 k-points): 17 s on 4 vCPUs (AMD EPYC)."]}}